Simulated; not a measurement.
{"material": "YZn on c-BN(001)", "family": "contacts to nitride semiconductors", "design": {"semiconductor": "c-BN", "face": "(001)", "contact": "YZn"}, "name": "YZn on c-BN(001)", "semiconductor": "c-BN", "semiconductor_face": "(001)", "contact": "YZn", "contact_structure": "relaxed from COD 1541248", "contact_space_group": "Pm-3m", "spin": "none, so any magnetic order is left out", "terminating_element": null, "segregated_element": null, "method": "Periodic cells of alternating semiconductor and contact, each with two interfaces and its own orientation of the contact, which takes the strain. The learned potential PET-MAD chose each cell's endings and arrangement. Our DFT code then relaxed all but the semiconductor's middle in r²SCAN (PAW, 480 eV). A barrier joins r²SCAN's Fermi level to the bulk's HSE06 band edges through the electrostatic potential in that middle, with spin–orbit coupling in the valence edge. It and the interface energy are means of the cell's two interfaces. The interface energy is against the bulk semiconductor and the strained contact, whose strain energy is the learned potential's, at the chemical potentials given, which are in the middle of any range that is left free, and against the pure element for any added atoms. That with no reservoir has each cell at the potentials that favour it least, of those that the two crystals allow. A relaxation has settled once its forces are under 0.12 eV/Å and the next step promises under 0.03 eV, or once they are under 0.35 eV/Å and two steps have gained under 0.03 eV.", "check_against_measurements": {"summary": "This method failed its comparison with measurements on such contacts. Against published electron barriers of 13 contacts on GaN and AlN, it was 1.16 eV off (root mean square), though studies of n-type and p-type layers differ by more than that among themselves. Within one study, the difference between two contacts was 1.00 eV off, which is worse than the 0.42 eV of predicting none. AlGaN₂, BN, most compounds and interface energies are unchecked. That comparison came before the search was made to favour stoichiometric faces, and a rerun of most of its cases was still worse than predicting none. The calculated gaps of GaN and AlN are 3.15 and 5.61 eV, against a measured 3.43 (Liu et al., MRS Proceedings) and 6.02 (Physical Review B 82, 075208, 2010). So these values are this method's, and aren't known to be a real contact's.", "properties": {}}, "notes": ["with one cell, the barrier is that of the arrangement found, and another search could give a different one", "every interface is clean and at 0 K; the search lets the outer 3 to 4 Å of each crystal mix, which for a reactive metal can take up most or all of the contact, as that may be only 11 Å thick", "the search is short and can miss the lowest arrangement, and the barriers have no image lowering or band bending", "the k-mesh is shifted to leave out the zone's centre, so states at a band's very edge aren't sampled; a negative barrier means that the Fermi level lies in the band, and its size is rough", "VASP supplied the band edges' small steps from the k-mesh to the true extrema, and the spin–orbit shift", "in choosing the cells, any more or less N than a stoichiometric face has was priced at whichever end of the semiconductor's range of chemical potentials favours it least"], "electron_barrier_eV": 3.19, "hole_barrier_eV": 2.59, "hse06_band_gap_eV": 5.78, "interface_energy_J_per_m2": 1.95, "interface_energy_with_no_reservoir_J_per_m2": 3.01, "values_are": "means over the cells", "cells_without_a_result": 0, "barrier_standard_error_eV": 0.27, "barrier_standard_error_is": "from the 0.27 eV by which such a contact's cells usually scatter", "chemical_potentials_against_the_elements_eV": {"B": -1.32, "N": -1.32, "Y": -0.41, "Zn": -0.41}, "cells": [{"contact_face": "(100)", "contact_strains_percent": [1.3, 1.3], "area_angstrom2": 26.1, "formula": "B36N38Y10Zn8", "electron_barrier_eV": 3.19, "hole_barrier_eV": 2.59, "interface_energy_J_per_m2": 1.95, "k_mesh": [6, 6, 1], "largest_force_eV_per_angstrom": 0.305, "relaxation_settled": true, "thickest_mixed_layer_angstrom": 0.0, "contact_atoms": 18, "contact_atoms_over_3.6_angstrom_from_the_semiconductors": 14, "structure_from_the_learned_potential": {"lattice_angstrom": [[5.11, 0.0, 0.0], [0.0, 5.11, 0.0], [1.277, -1.27, 33.538]], "species": ["Zn", "Zn", "Y", "Y", "N", "N", "N", "B", "B", "B", "B", "N", "N", "N", "N", "B", "B", "B", "B", "N", "N", "N", "N", "B", "B", "B", "B", "N", "N", "N", "N", "B", "B", "B", "B", "N", "N", "N", "N", "B", "B", "B", "B", "N", "N", "N", "N", "B", "B", "B", "B", "N", "N", "N", "N", "B", "B", "B", "B", "N", "N", "N", "N", "B", "B", "B", "B", "N", "N", "N", "N", "B", "B", "B", "B", "N", "N", "N", "Y", "Y", "Zn", "Zn", "Y", "Y", "Zn", "Zn", "Y", "Y", "Zn", "Zn", "Y", "Y"], "cartesian_positions_angstrom": [[2.551, 3.857, -11.601], [5.084, 1.284, -11.599], [2.477, 1.346, -9.602], [0.036, 3.791, -9.582], [3.826, 2.553, -8.171], [1.27, 2.559, -8.146], [1.28, 0.002, -8.083], [2.544, 2.6, -7.33], [0.001, 2.51, -7.329], [2.298, 5.107, -7.058], [0.264, 0.002, -7.053], [2.567, 1.275, -6.324], [5.097, 3.834, -6.323], [5.095, 1.269, -6.322], [2.57, 3.839, -6.322], [3.828, 1.271, -5.407], [3.838, 3.838, -5.407], [1.276, 3.821, -5.387], [1.283, 1.289, -5.387], [3.833, 2.554, -4.519], [1.278, 2.554, -4.512], [1.278, -0.001, -4.51], [3.833, 5.109, -4.509], [2.562, 2.556, -3.602], [2.56, -0.0, -3.6], [5.105, 2.555, -3.602], [5.108, 0.001, -3.6], [2.555, 3.832, -2.71], [2.555, 1.278, -2.71], [5.11, 3.832, -2.71], [5.11, 1.278, -2.71], [3.832, 1.278, -1.807], [3.832, 3.832, -1.807], [1.278, 1.278, -1.807], [1.278, 3.832, -1.807], [3.832, 2.555, -0.903], [3.832, 5.11, -0.903], [1.278, 2.555, -0.903], [1.278, 5.11, -0.903], [0.0, 0.0, 0.0], [0.0, 2.555, 0.0], [2.555, 0.0, 0.0], [2.555, 2.555, 0.0], [0.0, 1.278, 0.903], [0.0, 3.832, 0.903], [2.555, 1.278, 0.903], [2.555, 3.832, 0.903], [1.278, 3.832, 1.807], [1.278, 1.278, 1.807], [3.832, 3.832, 1.807], [3.832, 1.278, 1.807], [1.278, 5.11, 2.71], [1.278, 2.555, 2.71], [3.832, 5.11, 2.71], [3.832, 2.555, 2.71], [2.556, 2.552, 3.601], [2.555, 0.003, 3.602], [0.0, 2.55, 3.603], [0.001, 0.006, 3.603], [2.556, 1.278, 4.509], [2.556, 3.832, 4.511], [5.111, 3.832, 4.513], [5.111, 1.278, 4.519], [1.267, 3.828, 5.388], [3.846, 3.835, 5.389], [3.828, 1.274, 5.408], [1.285, 1.282, 5.408], [1.286, 0.014, 6.321], [3.826, 2.541, 6.323], [3.831, 0.014, 6.324], [1.281, 2.543, 6.325], [2.553, 4.844, 7.053], [2.56, 2.811, 7.063], [0.047, 5.109, 7.332], [5.069, 2.564, 7.332], [2.553, 3.832, 8.085], [5.107, 3.839, 8.147], [0.004, 1.283, 8.173], [3.875, 5.075, 9.586], [1.209, 2.635, 9.609], [3.816, 2.567, 11.61], [1.272, 0.032, 11.611], [3.824, 0.016, 13.249], [1.263, 2.58, 13.258], [1.269, 0.029, 14.987], [3.819, 2.575, 14.987], [3.818, 0.022, 16.77], [1.264, 2.578, 16.778], [1.259, 0.022, 18.564], [3.824, 2.584, 18.564], [3.812, 0.026, 20.29], [1.267, 2.573, 20.299]]}, "structure_relaxed_in_r2scan": {"lattice_angstrom": [[5.11, 0.0, 0.0], [0.0, 5.11, 0.0], [1.262, -1.265, 33.526]], "species": ["Zn", "Zn", "Y", "Y", "N", "N", "N", "B", "B", "B", "B", "N", "N", "N", "N", "B", "B", "B", "B", "N", "N", "N", "N", "B", "B", "B", "B", "N", "N", "N", "N", "B", "B", "B", "B", "N", "N", "N", "N", "B", "B", "B", "B", "N", "N", "N", "N", "B", "B", "B", "B", "N", "N", "N", "N", "B", "B", "B", "B", "N", "N", "N", "N", "B", "B", "B", "B", "N", "N", "N", "N", "B", "B", "B", "B", "N", "N", "N", "Y", "Y", "Zn", "Zn", "Y", "Y", "Zn", "Zn", "Y", "Y", "Zn", "Zn", "Y", "Y"], "cartesian_positions_angstrom": [[2.586, 3.85, -11.656], [5.09, 1.257, -11.656], [2.498, 1.326, -9.535], [0.08, 3.772, -9.544], [3.838, 2.554, -8.161], [1.283, 2.554, -8.14], [1.277, 0.006, -8.147], [2.558, 2.605, -7.312], [0.008, 2.509, -7.312], [2.328, 5.108, -7.101], [0.216, 0.01, -7.115], [2.553, 1.281, -6.318], [5.116, 3.841, -6.323], [5.116, 1.268, -6.323], [2.559, 3.842, -6.32], [3.83, 1.268, -5.436], [3.844, 3.842, -5.431], [1.278, 3.819, -5.397], [1.283, 1.288, -5.394], [3.835, 2.553, -4.53], [1.284, 2.554, -4.504], [1.276, -0.003, -4.501], [3.838, 5.113, -4.518], [2.568, 2.555, -3.613], [2.565, -0.0, -3.614], [5.106, 2.555, -3.615], [5.104, -0.0, -3.61], [2.555, 3.832, -2.71], [2.555, 1.278, -2.71], [5.11, 3.832, -2.71], [5.11, 1.278, -2.71], [3.832, 1.278, -1.807], [3.832, 3.832, -1.807], [1.278, 1.278, -1.807], [1.278, 3.832, -1.807], [3.832, 2.555, -0.903], [3.832, 5.11, -0.903], [1.278, 2.555, -0.903], [1.278, 5.11, -0.903], [0.0, 0.0, 0.0], [0.0, 2.555, 0.0], [2.555, 0.0, 0.0], [2.555, 2.555, 0.0], [0.0, 1.278, 0.903], [0.0, 3.832, 0.903], [2.555, 1.278, 0.903], [2.555, 3.832, 0.903], [1.278, 3.832, 1.807], [1.278, 1.278, 1.807], [3.832, 3.832, 1.807], [3.832, 1.278, 1.807], [1.278, 5.11, 2.71], [1.278, 2.555, 2.71], [3.832, 5.11, 2.71], [3.832, 2.555, 2.71], [2.555, 2.552, 3.608], [2.555, 0.009, 3.615], [0.0, 2.553, 3.616], [-0.0, 0.006, 3.613], [2.555, 1.285, 4.514], [2.55, 3.831, 4.504], [5.109, 3.837, 4.512], [5.102, 1.278, 4.524], [1.264, 3.833, 5.404], [3.84, 3.838, 5.399], [3.82, 1.274, 5.432], [1.282, 1.288, 5.422], [1.28, 0.01, 6.322], [3.818, 2.556, 6.323], [3.819, 0.002, 6.321], [1.281, 2.554, 6.321], [2.541, 4.892, 7.111], [2.558, 2.779, 7.112], [0.04, 5.111, 7.312], [5.058, 2.563, 7.31], [2.55, 3.836, 8.149], [5.1, 3.836, 8.142], [-0.007, 1.283, 8.16], [3.88, 5.045, 9.541], [1.216, 2.628, 9.54], [3.803, 2.539, 11.655], [1.287, 0.035, 11.656], [3.83, 0.001, 13.252], [1.259, 2.576, 13.252], [1.274, 0.027, 14.94], [3.815, 2.549, 14.939], [3.82, 0.009, 16.765], [1.269, 2.568, 16.762], [1.25, 0.004, 18.588], [3.838, 2.574, 18.588], [3.812, 0.02, 20.277], [1.277, 2.559, 20.273]]}}], "notes_on_the_results": {"notes": ["the search could add or remove atoms at the chemical potentials given, as if from a reservoir, and the interface energy includes what that gained; had the two crystals been their only source, with pure elements left over, the same cells would give 3.01 J/m², or less if those elements reacted in turn"]}, "run_times": ["structure search with the learned potential PET-MAD (92 atoms): 394 s on 16 vCPUs (Intel Xeon).", "r²SCAN relaxation in our DFT code (92 atoms): 331 s on 16 vCPUs (Intel Xeon).", "r²SCAN single point in our DFT code (92 atoms): 208 s on 16 vCPUs (Intel Xeon)."]}